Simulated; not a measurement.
{"formula": "Ca4Ta2O9", "space_group": "P2_1/c", "property": "point defect", "of": {"defect": "W on Ta's site", "site": ["Ta", "4e", 0.3322, 0.5105, 0.1641]}, "method": {"name": "DD-RSH-CAM supercell at one k-point, with the atoms held where r²SCAN left them after a search in PBEsol, and corrected for its size", "program": "VASP 6.6.1, with our DFT code for the band gap and the permittivities, and pydefect 0.10.1 for the correction", "known_error": "Seventeen donors' levels were 0.19 eV from measured ones on average, but the six deeper than 0.1 eV were 0.4 off and the worst 1.7."}, "notes": ["VASP then ran DD-RSH-CAM on six of the defect's structures and on the perfect cell, with the atoms held. Those are the states that were stable in r²SCAN or might become so, with any other spin that lay lowest in PBEsol but that neither of the two could hold, and the hybrid hasn't tested any other charge. The valence-band top is the perfect cell's highest level, moved by r²SCAN's step from its k-point to the true top, and the gap of 7.0 eV is DD-RSH-CAM's by our DFT code. These values leave out spin–orbit coupling, which narrows the ground state's gap by 0.05 eV. DD-RSH-CAM's share of exact exchange falls from 100% at short range to 25% at long range, which is the inverse of the crystal's electronic permittivity, and is half way between at 0.3 Å. Where a band edge is made of d levels whose shell isn't full, DD-RSH-CAM's gap can be far too wide: by 1 to 3 eV in the monoxides from MnO to NiO (Liu et al., 2020, J. Phys.: Condens. Matter 32, 015502). In our tests it is 0.7 eV too wide in TiO₂, whose shell is empty, and in LiCoO₂, whose cobalt has no moment, it is 6.5 eV where HSE06 gives 4.2.", "Each charge's spin was chosen at a k-point that splits degenerate levels, and in PBEsol unless another came close there, so a higher one may be the true one. Only the nearest neighbours are listed, so longer bonds may be left out.", "Spin–orbit coupling is left out, though it is strong in the 5d shell of W, so any level or spin that involves that shell is less sure.", "The remaining notes are on the crystal's structure and ground state.", "In a wide-gap oxide of Ti, V, Nb, Ta, Mo or W, the gap in r²SCAN is typically 0 to 15% below the measured edge of absorption, by our tests."], "caution": "Some of these results are doubtful; see the notes after them.", "values": {"host_band_gap_eV": 7.04, "stable_charges": [1, 0, -1, -2], "further_charges_may_be_stable": true, "transition_levels": [{"charges": "+1/0", "above_valence_band_eV": 4.6, "below_conduction_band_eV": 2.45}, {"charges": "0/-1", "above_valence_band_eV": 5.32, "below_conduction_band_eV": 1.72}, {"charges": "-1/-2", "above_valence_band_eV": 5.95, "below_conduction_band_eV": 1.09}]}, "structure": {"cell": {"a": 9.807, "b": 5.519, "c": 17.046, "beta": 124.04}, "sites": [["Ca", "2a", 0, 0, 0], ["Ca", "2d", 0.5, 0, 0.5], ["Ca", "4e", 0.0463, 0.0196, 0.395], ["Ca", "4e", 0.2855, 0.5033, 0.7709], ["Ca", "4e", 0.3773, 0.0183, 0.0715], ["Ta", "4e", 0.174, 0.5079, 0.3358], ["Ta", "4e", 0.3322, 0.5105, 0.1641], ["O", "4e", 0.0458, 0.699, 0.7498], ["O", "4e", 0.1226, 0.6154, 0.4238], ["O", "4e", 0.172, 0.1702, 0.5533], ["O", "4e", 0.1979, 0.7039, 0.6293], ["O", "4e", 0.2236, 0.0923, 0.735], ["O", "4e", 0.2638, 0.2103, 0.4038], ["O", "4e", 0.378, 0.6783, 0.3987], ["O", "4e", 0.4434, 0.6183, 0.1069], ["O", "4e", 0.48, 0.2089, 0.2176]], "relaxed_in": "r²SCAN", "starting_structure": "a calculated one from the Materials Project"}, "ground_state": {"method": "r²SCAN", "program": "our DFT code", "energy_above_hull_meV_per_atom": 0, "magnetic_order": "none"}, "notes_on_the_results": {"notes": ["Charges from +1 to −3 were calculated, in a supercell of 120 atoms whose images lie 11.0 Å apart. There, at one mean-value k-point, away from Γ, VASP relaxed 22 defect structures with PBEsol, and then, with r²SCAN, the best at each charge that the defect held. A relaxation stops, often at its first step in the second functional, once it is predicted to gain under 4 meV more in the first or 8 meV in the second, and that gain is counted. One that runs out of steps may have up to 50 meV left. The size correction (after Kumagai and Oba) uses a static permittivity of 19 to 36 by axis. Of two sites it is on the one that is lowest at a charge of +1, by 0.00 eV in PBEsol. Its other charges were started only there, and on another site its levels may differ.", "As the Fermi level rises through the gap, the defect's charge goes from +1 to 0, then −1, then −2. (+1/0) lies 4.60 eV above the valence-band top and 2.45 eV below the conduction-band bottom. (0/−1) lies 5.32 eV above the valence-band top and 1.72 eV below the conduction-band bottom. (−1/−2) lies 5.95 eV above the valence-band top and 1.09 eV below the conduction-band bottom.", "Counting from the valence-band top, the study from r²SCAN's energies, in HSE06's gap of 5.6 eV, has (+1/0) at 4.13 eV; (0/−1) at 4.64 eV; (−1/−2) at 5.01 eV. That puts (+1/0) 1.45 eV, (0/−1) 0.94 eV and (−1/−2) 0.56 eV below HSE06's conduction-band bottom.", "At a charge of +1, it has 6 O at 1.87 to 2.05 Å, where Ta had 6 O at 1.92 to 2.12 Å. At a charge of 0, with one unpaired electron and 83% of the atoms' spin on one W, it has 6 O at 1.88 to 2.11 Å, where Ta had 6 O at 1.92 to 2.12 Å. At a charge of −1, with two unpaired electrons and 89% of the atoms' spin on one W, it has 6 O at 1.95 to 2.13 Å, where Ta had 6 O at 1.92 to 2.12 Å. At a charge of −2, with three unpaired electrons and 86% of the atoms' spin on one W, it has 6 O at 2.02 to 2.12 Å, where Ta had 6 O at 1.92 to 2.12 Å.", "At a charge of −2, DD-RSH-CAM leaves a force of 1.3 eV/Å, net of any in the perfect cell, on an atom, so that state might gain up to some tenths of an eV by relaxing.", "Where W has a partly filled d or f shell, its levels are less sure, since its structures and spins come from semilocal functionals, and a hybrid too can misplace such a shell. At a charge of −3 a state with two unpaired electrons lay lowest in PBEsol, but had some of its charge in a band. So the one that was kept, with no unpaired electrons, may be an excited state, and that charge more stable than it seems.", "These further numbers aren't settled. Another state at a charge of −3 isn't counted, since a carrier is held only weakly or loosely, and a distortion that wasn't calculated might trap it. If it is counted, then by DD-RSH-CAM's own states, at +1, 0, −1, −2 and −3, (−2/−3) lies 0.24 eV below the conduction-band bottom. The energy of so spread an electron depends on the cell. At its one k-point, the perfect crystal's lowest empty level lies 0.05 eV above the conduction-band bottom, and the electron gains up to 0.38 eV by exchange with itself."]}, "run_times": {"this_property": ["Our DFT code, r²SCAN DFPT permittivity and Born charges with their ground state (60 atoms, 16 k-points, further k-points of its own for the field's response): 60 s on 16 vCPUs (AMD EPYC).", "Our DFT code, RPA@r²SCAN dielectric matrix at one q-point with its ground state (60 atoms, 2 k-points, 3,189 empty bands, 100 eV screening cutoff): 7.4 min on 16 vCPUs (AMD EPYC).", "Our DFT code, DD-RSH-CAM single point (60 atoms, 8 k-points): 5.0 min on 32 vCPUs (AMD EPYC).", "Our DFT code, DD-RSH-CAM's screened stand-in single point with band energies (60 atoms, 8 k-points, bands at 3 k-points): 7.3 min on 32 vCPUs (AMD EPYC).", "Our DFT code, r²SCAN single point (60 atoms, 16 k-points): 13 s on 16 vCPUs (AMD EPYC).", "Our DFT code, HSE06 single point with band energies (60 atoms, 8 k-points, bands at 3 k-points): 5.3 min on 32 vCPUs (AMD EPYC).", "Our DFT code, r²SCAN single point with band energies (60 atoms, 30 k-points, bands at 4 k-points): 22 s on 16 vCPUs (AMD EPYC).", "Our DFT code, r²SCAN DFPT Γ-point phonons, permittivity and Born charges with their ground state (60 atoms, 16 k-points, further k-points of its own for the field's response): 6.3 min on 16 vCPUs (AMD EPYC).", "pydefect, finite-size charge corrections, 30 runs: 2 to 3 s each on 4 vCPUs (AMD EPYC), summing to 72 s.", "Its runs, timed or not, include those on the perfect crystal, and the semilocal search for the defect's structures."]}}